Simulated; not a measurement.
{"property": "XPS core-level shifts at a defect", "host": "Hf₀.₅Zr₀.₅O₂ in hafnia's polar orthorhombic form, with Hf and Zr in alternate (001) planes", "formula": "HfZrO4", "space_group": "Pc", "defect": "Ta on a site of Hf next to a vacancy of O", "symbol": "Ta_Hf–v_O(+1)", "charge": 1, "series": ["Core-level shifts of Ta in Hf₀.₅Zr₀.₅O₂ in hafnia's polar orthorhombic form, with Hf and Zr in alternate (001) planes", "Core-level shifts of the host's atoms around a guest on a site of Hf next to a vacancy of O in Hf₀.₅Zr₀.₅O₂ in hafnia's polar orthorhombic form, with Hf and Zr in alternate (001) planes"], "method": "Every value is calculated by DFT, and not measured, in the plane-wave PAW program VASP 6.6.1. The cell has 144 sites, on a lattice from r²SCAN in our DFT code, with one mean-value k-point, a cutoff of 410 eV and the PAW files Hf_sv_GW, O, Ta_pv and Zr_sv. The start is the lowest state of this charge in an earlier search of many sites, shapes and spins, in r²SCAN and HSE06. Its relaxation is in the meta-GGA r²SCAN, as a closed shell. That state's bonds, charges and core levels are used to choose at most three atoms, within 5.5 Å of the defect. On that structure, r²SCAN, the screened hybrid HSE06 and the GGA PBEsol give each one's binding energy as the difference of two total energies (ΔSCF), without and with a whole core hole. Its electron leaves the cell, the valence electrons relax, and the atoms and the other core electrons are held. The hole has no spin, and there is no spin–orbit coupling. Such an energy holds a constant of the PAW file, so only its shift is given, from a reference in the same supercell. Our own code aligns each cell with the perfect one by its far atoms' core levels, and takes out the potential of a charged defect's images, as Kumagai and Oba's point charges (Phys. Rev. B 89, 195205) in the crystal's calculated static permittivity. Bader charges are from critic2, with the smooth valence density summed in the whole density's basins, so they can differ from all-electron ones. The warm-ups start from neutral atoms' density, which in a charged cell draws a harmless warning from VASP's mixer (BRMIX).", "definitions": "A positive shift is to a higher binding energy. It's that between two peaks of one sample, with one Fermi level, in the limit of few defects. A defect that moves the Fermi level also moves all the peaks together, which isn't counted. A charged defect's own potential is counted, with no screening by free carriers or by a nearby defect of the other sign. The initial-state part is from the Kohn–Sham core level in the ground state, and the screening part is the rest, which is negative where the electrons screen the hole better than at the reference. The final state is the one that an SCF with a closed shell reached, and there are no satellites, widths or intensities. Few atoms lie beside a dilute defect, so a shift doesn't show that its peak could be seen. A small v is a vacancy.", "lab_check": "This method missed its lab check, whose mark was a mean miss of 25%. On 36 shifts of a host's atom with one or two known bonds changed, r²SCAN's mean miss was 0.63 eV, or 56% of the measured shifts' mean size (59% in HSE06 and 52% in PBEsol). Of the 34 that were measured at 0.3 eV or more, it gave 33 the right sign and 1 almost no shift, but it gave the smaller shift of Si–H in silicon the wrong sign. All are lines of O, C, Si, Ge or As, so no metal's line was checked, and none was measured at a lone defect in a bulk crystal. They are of the same bond at a surface, at an interface or in a film, where its strain, screening and charge differ. Our shift was too large in 13 of the 14 where our defect was charged (mostly O–H), and too small in 15 of the 22 where it was neutral. On 6 shifts between two forms of a guest, mostly in heavily doped or implanted samples, r²SCAN's mean miss was 2.55 eV (89%), with every sign right. Most of that miss is from two shifts in SiO₂ between forms of opposite charge, which it made about 2.5 times too large.", "known_error": "In our tests in r²SCAN, a cell about twice as large moved 35 shifts at 16 charged defects by a mean 0.02 eV (1.5% of their mean size) and at most 0.08, and 12 shifts at 6 neutral ones by a mean 0.04 eV (6%) and at most 0.15, at a deep defect in silicon. A cutoff of 600 eV with harder PAW files for the light elements moved 20 shifts by a mean 0.01 eV (0.7%). Like atoms' core levels in the perfect cells differ by up to 0.04 eV, and mostly by under 0.01, so a shift of under 0.1 eV means little. Searching 61 defects again, with three times the random moves, found a lower state at 7 of their 183 stable charges (4%).", "notes": ["In our test on one pair of gas molecules, the frozen core of this PAW file for Ta made the Ta 4f shift 16% larger than all-electron ΔSCF's in PySCF.", "In our tests on a few gas molecules, this PAW file for Hf, with its frozen core, made Hf 4f shifts from the HfO₂ molecule's line about 0.3 eV (19%) larger than all-electron ΔSCF's in PySCF."], "lines": [{"line": "Ta 4f", "atom": "Ta1", "which": "the defect's own Ta", "neighbours_in_r²SCAN": "6 O at 1.93 to 2.19 Å", "Bader_charge_in_r²SCAN_e": 2.22, "against": "the line of Ta_Hf(+1) in the same crystal", "shift_eV": {"r²SCAN": -1.31, "HSE06": -1.49, "PBEsol": -1.08}, "agreement_between_methods": "The three methods agree on the sign. They span 0.41 eV, or 32% of their mean size.", "parts_in_r²SCAN_eV": {"initial_state": -0.82, "screening": -0.49}, "alignment_and_images_included_in_r²SCAN_eV": -0.05, "reference_sites_in_r²SCAN": [{"neighbours": "7 O at 1.93 to 2.21 Å", "Bader_charge_e": 2.94}]}, {"line": "O 1s", "atom": "O2", "which": "the O whose bonds the defect changes most, or one of several such, which is on or near a site of its own, 1.9 Å from the nearest part of the defect", "neighbours_in_r²SCAN": "1 Ta at 1.93 Å, 1 Hf at 2.20 Å and 1 Zr at 2.24 Å", "Bader_charge_in_r²SCAN_e": -1.27, "against": "the line of O on the same kind of site in the perfect crystal", "shift_eV": {"r²SCAN": 0.44, "HSE06": 0.44, "PBEsol": 0.46}, "shift_from_the_mean_line_of_all_its_sites_eV": {"r²SCAN": 0.22, "HSE06": 0.2, "PBEsol": 0.23}, "agreement_between_methods": "The three methods agree on the sign. They span 0.02 eV, or 4% of their mean size.", "parts_in_r²SCAN_eV": {"initial_state": 0.61, "screening": -0.17}, "alignment_and_images_included_in_r²SCAN_eV": 0.03, "reference_sites_in_r²SCAN": [{"share": 0.25, "neighbours": "2 Hf at 2.12 to 2.24 Å and 2 Zr at 2.15 to 2.26 Å", "Bader_charge_e": -1.34, "shift_from_the_mean_eV": 0.21}, {"share": 0.25, "neighbours": "2 Hf at 2.13 to 2.25 Å and 2 Zr at 2.13 to 2.26 Å", "Bader_charge_e": -1.34, "shift_from_the_mean_eV": 0.23}, {"is_this_atom's": true, "share": 0.25, "neighbours": "2 Hf at 2.04 to 2.13 Å and 1 Zr at 2.17 Å", "Bader_charge_e": -1.32, "shift_from_the_mean_eV": -0.22}, {"share": 0.25, "neighbours": "2 Zr at 2.04 to 2.16 Å and 1 Hf at 2.13 Å", "Bader_charge_e": -1.32, "shift_from_the_mean_eV": -0.22}]}, {"line": "Hf 4f", "atom": "Hf10", "which": "the Hf whose bonds the defect changes most, or one of several such, which is on or near a site of its own, 2.3 Å from the nearest part of the defect", "neighbours_in_r²SCAN": "6 O at 2.01 to 2.23 Å", "Bader_charge_in_r²SCAN_e": 2.58, "against": "the line of Hf in the perfect crystal", "shift_eV": {"r²SCAN": -0.31, "HSE06": -0.28, "PBEsol": -0.3}, "agreement_between_methods": "The three methods agree on the sign. They span 0.03 eV, or 10% of their mean size.", "parts_in_r²SCAN_eV": {"initial_state": -0.06, "screening": -0.25}, "alignment_and_images_included_in_r²SCAN_eV": 0.03, "reference_sites_in_r²SCAN": [{"neighbours": "7 O at 2.04 to 2.25 Å", "Bader_charge_e": 2.66}]}], "structure_in_r²SCAN": {"shape": "One Ta lies on a 7-fold site of Hf, with 6 O at 1.93 to 2.19 Å. A 4-fold site of O is empty, 2.12 Å from the Ta. The empty site of O is of kind 2 of 4, which has 2 Hf at 2.13 to 2.25 Å and 2 Zr at 2.13 to 2.26 Å in the perfect crystal.", "largest_force_eV_per_Å": 0.02, "triplet_above_the_closed_shell_at_this_structure_and_k_point_eV": 1.17, "nearest_and_most_shifted_atoms": {"columns": "atom, x, y and z (Å from the defect's middle), Bader charge (e), and initial-state shift (eV; Hf 4f, O 1s, Ta 4f and Zr 3d) from its own site in the perfect crystal, or for one of the defect's own atoms from its reference", "rows": ["Ta1 -0.545 0.681 0.600 +2.22 -0.82", "O2 -1.378 2.305 -0.041 -1.27 +0.61", "O3 1.175 1.630 -0.002 -1.32 +0.56", "O4 -1.844 -0.274 1.889 -1.31 +0.33", "Zr5 -0.810 -1.662 -1.856 +2.48 +0.02", "O6 -2.027 -0.263 -0.570 -1.34 +0.49", "O7 0.001 1.654 2.411 -1.30 +0.23", "O8 0.722 -0.661 1.772 -1.35 +0.40", "Zr9 1.793 0.720 -1.843 +2.53 -0.10", "Hf10 2.182 -1.734 0.711 +2.58 -0.06", "O11 0.765 -0.707 -3.032 -1.36 +0.32", "O12 3.074 -0.375 -0.594 -1.35 +0.21", "O13 1.178 -3.258 -0.141 -1.34 +0.31", "O14 -1.389 -2.654 -0.037 -1.32 +0.17", "O15 0.028 1.708 -2.628 -1.32 +0.12", "O16 -2.623 2.392 2.471 -1.31 +0.09", "O17 2.658 -2.672 2.494 -1.32 +0.25"]}, "references": {"Ta_Hf(+1)": "One Ta lies on a 7-fold site of Hf, with 7 O at 1.93 to 2.21 Å."}, "primitive_cell_Å": ["0.0000 5.0511 0.0000", "-0.0077 0.0000 5.0781", "5.2654 0.0000 -0.0080"], "supercell_matrix": [[-2, 1, -1], [1, -2, -1], [-1, -2, 1]], "nearest_image_Å": 12.5}, "run_times": ["r²SCAN relaxation in VASP, with core levels and a triplet's single point, 2 runs (143 to 144 atoms): 887 to 1,055 s each on 16 vCPUs (AMD EPYC, Intel Xeon).", "r²SCAN relaxation of the perfect cell in VASP, with core levels (144 atoms): 748 s on 16 vCPUs (AMD EPYC).", "r²SCAN single point in VASP, and its Bader charges in critic2, 3 runs (143 to 144 atoms): 243 to 354 s each on 16 vCPUs (AMD EPYC).", "r²SCAN single points without a core hole and with each, in VASP, from a semilocal warm-up, 4 runs (143 to 144 atoms): 438 to 1,250 s each on 16 vCPUs (AMD EPYC).", "HSE06 single point without a core hole, in VASP, from a semilocal warm-up, 3 runs (143 to 144 atoms): 1,203 to 1,345 s each on 16 vCPUs (AMD EPYC, Intel Xeon).", "HSE06 single point with a core hole, in VASP, from a semilocal warm-up, 9 runs (143 to 144 atoms): 953 to 1,945 s each on 16 vCPUs (AMD EPYC, Intel Xeon).", "PBEsol single points without a core hole and with each, in VASP, from a semilocal warm-up, 4 runs (143 to 144 atoms): 208 to 459 s each on 16 vCPUs (AMD EPYC, Intel Xeon).", "PBEsol single point without a core hole, in VASP, from a semilocal warm-up (144 atoms): 122 s on 16 vCPUs (AMD EPYC)."]}